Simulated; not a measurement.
{"formula": "CuIn4SnS8", "space_group": "R3m", "property": "Bader charges", "method": {"name": "r²SCAN, with Bader's analysis of the density", "program": "our DFT code", "known_error": "In our tests on over 100 crystals, our DFT code's and VASP's mean charges of an element differed by 0.01 e in the median, and by about 0.3 e at most, in perchlorates, where our DFT code's match a calculation with all the electrons."}, "notes": ["Sites are numbered by element in the order of the structure's list, and are given only where an element's atoms differ by 0.05 e or more.", "A Bader charge is not an oxidation state: in a salt it's usually smaller, and in an alloy it also counts how the atoms share the space.", "Our own script averages the atoms' charges, and gives any maximum of the density on a bond between two like atoms of a non-metal or metalloid to those atoms.", "Electrons between the atoms, as in an electride, count as an atom's unless the density has a maximum there.", "The values leave out spin–orbit coupling."], "structure": {"cell": {"a": 7.663, "c": 18.483}, "sites": [["Cu", "3a", 0, 0, 0], ["In", "3a", 0, 0, 0.244], ["In", "9b", 0.1741, 0.8259, 0.4536], ["Sn", "3a", 0, 0, 0.6282], ["S", "3a", 0, 0, 0.3802], ["S", "3a", 0, 0, 0.8696], ["S", "9b", 0.1664, 0.8336, 0.7075], ["S", "9b", 0.1773, 0.8227, 0.2016]], "relaxed_in": "r²SCAN", "starting_structure": "a calculated one from the Alexandria database"}, "values": {"mean_charges_e": {"Cu": 0.59, "In": 1.41, "Sn": 1.39, "S": -0.95}, "charges_of_unlike_sites_e": {"In1": 1.35, "In2": 1.43}, "mean_basin_volumes_Å3": {"Cu": 15.4, "In": 16.3, "Sn": 17.0, "S": 26.9}}, "ground_state": {"method": "r²SCAN", "program": "our DFT code", "energy_above_hull_meV_per_atom": 40, "magnetic_order": "none"}, "run_times": {"this_property": ["Our DFT code, r²SCAN single point with Bader charges (14 atoms, 7×7×7 k-mesh): 16 s on 16 vCPUs (AMD EPYC)."]}}